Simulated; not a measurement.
{"formula": "YMg4Zn2", "space_group": "P4_2/mnm", "property": "optical response and colour of a metal", "method": {"name": "r²SCAN", "program": "dft", "known_error": "In our tests on 21 metals, its reflectance near 633 nm missed the measured one by 4 percentage points in the median, but by 19 to 28 in copper, TiN and AuAl₂, and in an earlier test by 38 in VN."}, "notes": ["The spectrum is that of independent particles, without local fields or spin–orbit coupling. The free electrons' damping isn't calculated, but taken as 0.1 eV. The transitions between bands are smeared by 0.1 eV, and their lifetimes, which would smooth peaks and dips, are left out.", "A reflectance is a flat surface's at normal incidence, and the colour is that of its mirror reflection in daylight. They and ε are means over polarisations. The film is free-standing and has that mean ε, and the sunlight is AM1.5G. The sphere is far smaller than the wavelength, and a value for a range is a mean over photon energy. The dip is the lowest clear local minimum from 390 to 750 nm, and its place is only rough.", "The lowest plasmon is taken as the first energy at which ε₁ rises through zero with an ε₂ under 2, or under 5 if that zero is sharp. The strongest peak of energy loss can lie far higher. Over 8 eV ε₁ often grazes zero, so the plasmon can be many eV wide, and another zero could have counted. Its energy hasn't been tested against measurement."], "caution": "The crystal's structure or ground state is in some doubt; see the notes after the results.", "values": {"unscreened_plasma_energy_of_free_electrons_eV": 3.85, "least_unscreened_plasma_energy_over_polarisations_eV": 3.57, "polarisation_of_plasmon_and_onset": "along c", "lowest_plasmon_eV": 11.76, "interband_onset_eV": null, "reflectance_percent": {"450 nm": 61, "550 nm": 70, "633 nm": 74, "650 nm": 74}, "permittivity_at_633_nm": {"ε1": -18, "ε2": 18}, "dip_in_reflectance": {"wavelength_nm": 430, "reflectance_percent": 60}, "interband_ε2": {"0.5 eV": 127, "0.75 eV": 75, "1 eV": 41, "1.25 eV": 37, "1.5 eV": 33, "2 eV": 17, "3 eV": 11, "5 eV": 3.6}, "plasmonic_quality_−ε1/ε2_at_633_nm": 0.97, "colour_CIELAB": {"L*": 87, "a*": 0, "b*": 7, "C*": 7}, "sunlight_absorbed_by_an_opaque_piece_percent": 28, "daylight_through_a_10_nm_film_percent": 25, "width_of_hyperbolic_range_eV": 0.0, "absorption_of_a_small_sphere_in_water_um2_per_um3": {"400 to 700 nm": 17, "700 to 1350 nm": 3.4}, "mean_interband_ε2_from_800_to_2500_nm": 57}, "structure": {"cell": {"a": 8.189, "c": 4.425}, "sites": [["Y", "2a", 0, 0, 0], ["Mg", "8i", 0.1608, 0.5937, 0], ["Zn", "4f", 0.2895, 0.2895, 0]], "relaxed_in": "r²SCAN", "starting_structure": "a calculated one from the Alexandria database"}, "ground_state": {"method": "r²SCAN", "program": "dft", "energy_above_hull_meV_per_atom": 59, "magnetic_order": "none"}, "notes_on_the_results": {"notes": ["The free electrons' plasma energy is 3.85 eV (3.6 across c and 4.4 along c). The plasmon is given for light polarised along c, where the crystal conducts best. With the transitions between bands, the lowest plasmon lies at 11.76 eV, where that polarisation's ε₁ rises through zero and ε₂, with the free electrons' part, is 0.24.", "For light polarised along c, the ε₂ of the transitions between bands is already over 1 at 0.3 eV, the lowest energy that is looked at, so no onset is given. A clear window, in which it stays under 1 just above the plasmon, is looked for only where the plasmon lies under 5 eV.", "At 633 nm, depending on the polarisation, it reflects 73% across c and 76% along c, a contrast of 3 points.", "The absorption of a small sphere of it in water has no strong, clear peak between 0.5 and 5 eV, but rises to 125 μm² per μm³ by 5 eV. The sphere's plasmon needs ε₁ near −3.5 and a small ε₂.", "The remaining notes are on the crystal's structure and ground state.", "Started from a learned potential's guess instead, DFT relaxes the crystal into another form, with space group P4_2/mnm and 21.42 Å³ per atom, which is 19 meV per atom lower, and which the energy above the hull doesn't count."]}, "run_times": {"this_property": ["r²SCAN single point with independent-particle optics (14 atoms, 192 k-points, 96-point k-mesh for the optics, 172 bands, k·p interpolation between the k-points): 2.3 min on 4 vCPUs (Intel Xeon)."]}}